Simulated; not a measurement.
{"formula": "Ba6PSe2Cl3", "space_group": "C2/m", "property": "Bader charges", "method": {"name": "r²SCAN+rVV10, with Bader's analysis of the density", "program": "our DFT code", "known_error": "In our tests on over 100 crystals, our DFT code's and VASP's mean charges of an element differed by 0.01 e in the median, and by about 0.3 e at most, in perchlorates, where our DFT code's match a calculation with all the electrons."}, "notes": ["A Bader charge is not an oxidation state: in a salt it's usually smaller, and in an alloy it also counts how the atoms share the space.", "Our own script averages the atoms' charges, and gives any maximum of the density on a bond between two like atoms of a non-metal or metalloid to those atoms.", "Electrons between the atoms, as in an electride, count as an atom's unless the density has a maximum there."], "values": {"mean_charges_e": {"Ba": 1.31, "P": -1.98, "Se": -1.52, "Cl": -0.94}, "mean_basin_volumes_Å3": {"Ba": 29.7, "P": 41.8, "Se": 41.4, "Cl": 33.8}}, "structure": {"cell": {"a": 7.983, "b": 13.849, "c": 7.785, "beta": 109.96}, "sites": [["Ba", "4i", 0.2444, 0, 0.7597], ["Ba", "8j", 0.2421, 0.1622, 0.2398], ["P", "2a", 0, 0, 0], ["Se", "4g", 0, 0.3335, 0], ["Cl", "2d", 0, 0.5, 0.5], ["Cl", "4h", 0, 0.1682, 0.5]], "relaxed_in": "r²SCAN+rVV10", "starting_structure": "a calculated one from the Alexandria database"}, "ground_state": {"method": "r²SCAN+rVV10", "program": "our DFT code", "energy_above_hull_meV_per_atom": 5, "magnetic_order": "none"}, "run_times": {"this_property": ["Our DFT code, r²SCAN+rVV10 single point with Bader charges (12 atoms, 240 k-points): 40 s on 16 vCPUs (Intel Xeon)."]}}